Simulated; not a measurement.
{"formula": "EuPdH3", "space_group": "Pm-3m", "property": "optical response and colour of a metal", "method": {"name": "r²SCAN", "program": "dft", "known_error": "In our tests on 21 metals, its reflectance near 633 nm missed the measured one by 4 percentage points in the median, but by 19 to 28 in copper, TiN and AuAl₂, and in an earlier test by 38 in VN."}, "notes": ["The spectrum is that of independent particles, without local fields or spin–orbit coupling. The free electrons' damping isn't calculated, but taken as 0.1 eV. The transitions between bands are smeared by 0.1 eV, and their lifetimes, which would smooth peaks and dips, are left out.", "A reflectance is a flat surface's at normal incidence, and the colour is that of its mirror reflection in daylight. They and ε are means over polarisations. The film is free-standing and has that mean ε, and the sunlight is AM1.5G. The sphere is far smaller than the wavelength, and a value for a range is a mean over photon energy.", "These are the figures of the magnetic order that is given, and can change much with that order. The plasma energy and colour can be far off if the moments are false. r²SCAN misplaces the f levels of Eu, so the transitions from or to them are unreliable.", "The lowest plasmon is taken as the first energy at which ε₁ rises through zero with an ε₂ under 2, or under 5 if that zero is sharp. The strongest peak of energy loss can lie far higher. Over 8 eV ε₁ often grazes zero, so the plasmon can be many eV wide, and another zero could have counted. Its energy hasn't been tested against measurement.", "The remaining notes are on the crystal's structure and ground state.", "r²SCAN puts Eu's filled 4f levels too high, which narrows the gap of a compound of divalent Eu or closes it, and its volume can be 5% too small.", "r²SCAN can choose the wrong magnetic order in a metal."], "values": {"unscreened_plasma_energy_of_free_electrons_eV": 4.79, "lowest_plasmon_eV": 11.94, "interband_onset_eV": null, "reflectance_percent": {"450 nm": 23, "550 nm": 23, "633 nm": 37, "650 nm": 39}, "permittivity_at_633_nm": {"ε1": -1.3, "ε2": 3.8}, "interband_ε2": {"0.5 eV": 53, "0.75 eV": 25, "1 eV": 6.2, "1.25 eV": 1.2, "1.5 eV": 1.5, "2 eV": 3.4, "3 eV": 4.1, "5 eV": 4.3}, "plasmonic_quality_−ε1/ε2_at_633_nm": 0.35, "colour_CIELAB": {"L*": 57, "a*": 11, "b*": 3, "C*": 11}, "sunlight_absorbed_by_an_opaque_piece_percent": 44, "daylight_through_a_10_nm_film_percent": 67, "absorption_of_a_small_sphere_in_water_um2_per_um3": {"400 to 700 nm": 31, "700 to 1350 nm": 19}, "mean_interband_ε2_from_800_to_2500_nm": 17}, "structure": {"cell": {"a": 3.789}, "sites": [["Eu", "1a", 0, 0, 0], ["Pd", "1b", 0.5, 0.5, 0.5], ["H", "3c", 0, 0.5, 0.5]], "relaxed_in": "r²SCAN", "starting_structure": "a measured one, of the deuterated compound, from the Crystallography Open Database"}, "ground_state": {"method": "r²SCAN", "program": "dft", "energy_above_hull_meV_per_atom": 0, "magnetic_order": "ferromagnetic"}, "notes_on_the_results": {"notes": ["The mean ε₁ first rises through zero at 2.11 eV, but with an ε₂ of 3.4 that is too damped to count as a plasmon. With such a loss a zero counts only if its width is under a fifth of its energy, and this one's width is 0.69 eV. The lowest zero that is sharp, or has little loss, is the plasmon at 11.94 eV.", "Up to 8 eV, the mean ε₂ of the transitions between bands has local peaks of 70 at 0.6 eV and 5.6 at 4.3 eV. It is already over 1 at 0.3 eV, the lowest energy that is looked at, so no onset is given. A clear window, in which it stays under 1 just above the plasmon, is looked for only where the plasmon lies under 5 eV.", "Between 0.5 and 5 eV, a small sphere of it in water absorbs with its most prominent peak at 1.62 eV, where its cross-section for each volume is 65 μm² per μm³ and ε is −3.9 + 2.6i. The sphere's plasmon needs ε₁ near −3.5 and a small ε₂."]}, "run_times": {"this_property": ["r²SCAN single point with independent-particle optics (5 atoms, 2,048 k-points, 36 empty bands, spin-polarised): 6.8 min on 4 vCPUs (AMD EPYC)."]}}